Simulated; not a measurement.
{"formula": "TiNbSe4", "space_group": "P2/m", "property": "electric field gradients and quadrupole couplings", "method": {"name": "r²SCAN+rVV10", "program": "dft", "known_error": "In our tests on 74 crystals, 83 quadrupole couplings of various elements lay typically 10% from the measured ones, and within 25% four times in five, though small ones can be far off."}, "notes": ["The gradients are for atoms at rest. Vzz is the tensor's principal value of largest size. A coupling is the size of eQVzz/h, for the isotope's tabulated quadrupole moment Q (Stone, IAEA, INDC(NDS)-0833, 2021). A site's number counts its element's sites in the structure's order."], "caution": "Some of these results are doubtful; see the notes after them.", "values": {"sites": {"Ti": {"Vzz_1e21_V_per_m2": -3.19, "asymmetry": 0.24, "isotope": "49Ti", "quadrupole_coupling_size_MHz": 19.1, "highest_NQR_line_MHz": 4.06}, "Nb": {"Vzz_1e21_V_per_m2": -6.47, "asymmetry": 0.16, "Vzz_axis": "along c", "isotope": "93Nb", "quadrupole_coupling_size_MHz": 50.0, "highest_NQR_line_MHz": 8.32}, "Se1": {"Vzz_1e21_V_per_m2": -3.62, "asymmetry": 0.12}, "Se2": {"Vzz_1e21_V_per_m2": -3.41, "asymmetry": 0.24}}}, "structure": {"cell": {"a": 6.098, "b": 3.511, "c": 6.181, "beta": 89.85}, "sites": [["Ti", "1a", 0, 0, 0], ["Nb", "1e", 0.5, 0.5, 0], ["Se", "2m", 0.3291, 0, 0.7405], ["Se", "2n", 0.1622, 0.5, 0.2535]], "relaxed_in": "r²SCAN+rVV10", "starting_structure": "a calculated one from the Alexandria database"}, "ground_state": {"method": "r²SCAN+rVV10", "program": "dft", "energy_above_hull_meV_per_atom": 28, "magnetic_order": "none"}, "notes_on_the_results": {"notes": ["By Löwdin's projections, Nb's d orbitals hold 4.02 electrons, and dxy + dx²−y² − (dxz + dyz)/2 − dz² is −0.09, with z along the axis of Vzz. These counts move charge from anions to cations, so they compare only between sites with like neighbours, and to about 0.03 electron. A positive imbalance makes Vzz more positive, but uneven p orbitals, which aren't counted, often outweigh it.", "At Ti, Se1 and Se2, a coarser mesh of k-points may change the gradient by up to a quarter, or by 0.04 × 10²¹ V/m² where it is small."]}, "run_times": {"this_property": ["r²SCAN+rVV10 single point with electric field gradients, 2 runs (6 atoms): 12 s (1,408 k-points) and 24 s (2,940 k-points) on 16 vCPUs (AMD EPYC).", "r²SCAN+rVV10 single point (6 atoms, 640 k-points): 14 s on 16 vCPUs (AMD EPYC).", "Together these used 13 vCPU-minutes."]}}